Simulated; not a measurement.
{"formula": "NaBr", "space_group": "Fm-3m", "property": "sound speeds, the Debye temperature, and rough estimates of the thermal conductivity", "method": {"name": "Christoffel's equation for sound, starting from the crystal as relaxed in r²SCAN+D4", "program": "dft", "run_in": "r²SCAN+D4", "by_quantity": ["Debye temperature, longitudinal speed of sound, transverse speed of sound: r²SCAN+D4, from the elastic constants"], "in_general": "The elastic constants, from strained cells in the ground state's own method, give the speeds and the Debye temperature. Cahill's model gives the conductivity of a glass, and Slack's formula a rough one for the crystal, with no scattering calculated and the anharmonicity guessed from Poisson's ratio. In our test on 51 measured crystals, with r²SCAN's elastic constants, Slack's was typically off by a factor of 2.6, either way. The ground state's own program gives the stresses. Our own scripts fit the elastic constants to them, and apply the published formulas."}, "values": {"longitudinal_sound_speed_of_a_polycrystal_in_km/s": 3.57, "shear_sound_speed_of_a_polycrystal_in_km/s": 2.07, "Debye_mean_of_the_sound_speeds_in_km/s": 2.27, "highest_sound_speed_in_any_direction_in_km/s": 3.9, "lowest_sound_speed_in_any_direction_in_km/s": 1.83, "acoustic_impedance_of_a_polycrystal_in_MRayl": 11.7, "Debye_temperature_from_the_elastic_constants_in_K": 229, "least_lattice_thermal_conductivity_at_300_K_by_Cahill's_model_in_W/(m_K)": 0.47, "lattice_thermal_conductivity_at_300_K_by_Slack's_formula_in_W/(m_K)": 5.5}, "structure": {"cell": {"a": 5.924}, "sites": [["Na", "4a", 0, 0, 0], ["Br", "4b", 0.5, 0.5, 0.5]], "relaxed_in": "r²SCAN+D4", "starting_structure": "a measured one from the Crystallography Open Database"}, "notes_on_the_results": {"notes": ["Sound, from the elastic constants by the DFT code's r²SCAN+D4: in a polycrystal 3.57 km/s lengthwise and 2.07 in shear, from a bulk modulus of 23.2 GPa, a shear modulus of 14.0 GPa and a density of 3.29 g/cm³. Its acoustic impedance is 11.7 MRayl.", "The three waves' speeds in km/s are 3.90, 1.83 and 1.83 along a. Over all directions they range from 1.83 to 3.90.", "Debye temperature: 229 K, from a mean speed of 2.27 km/s, which is over the single crystal's directions and weights the slowest waves most.", "Cahill's model gives 0.47 W/(m K) at 300 K for the conductivity that its lattice would have as a glass, which is roughly the least that it could have.", "Slack's formula gives 5.5 W/(m K) at 300 K, for 2 atoms in the primitive cell and a Grüneisen parameter of 1.49, which is only guessed from Poisson's ratio, 0.25. No scattering of phonons was calculated.", "A scan of these strained cells with the program dftd4 found no sharp step in D4."]}, "run_times": {"this_calculation": ["r²SCAN+D4 relaxation in a fixed cell for the elastic constants, 3 runs (2 atoms, 7×7×7 k-mesh, 1 step): 1 to 3 s each on 4 vCPUs (Intel Xeon), summing to 6 s.", "dftd4, D4 dispersion coefficients under strain (2 atoms): 1 s on 4 vCPUs (AMD EPYC).", "Together these used 28 vCPU-seconds."]}}